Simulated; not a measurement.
{"material": "amorphous SiO₂/largely crystalline HfO₂ with an oxide layer of 75% Ga and 25% Sn", "family": "dipole layers between amorphous silica and largely crystalline hafnia", "design": {"dopant": "Ga", "codopant": "Sn", "share": 25}, "added_cations_1e14_per_cm2": {"Ga": 5.44, "Sn": 1.81}, "method": "Learned potentials made this structure. NEP89 quenched the two films, and PET-MAD relaxed them, and then, with every mass set to 25 u, melted the middle of the stack at 5000 K, held it at 3200 K for 4.5 ps, cooled it to 1400 K in 9 ps and then to 100 K, and relaxed it. r²SCAN at 500 eV (PAW, Γ point, dipole correction) then relaxed it for up to 12 steps, towards 0.12 eV/Å. Atoms tagged 0 stayed where the potentials put them, and those tagged 2 moved as one body. The undoped stacks' and crystalline oxides' values were calculated beforehand in the DFT code, with the same PAW files. A threshold shift is the vacuum step of a blank, which is the same stack with a layer of HfO₂, less this stack's.", "check_against_measurements": "This method missed its check: for six elements, differences between mean shifts were 0.32 V off, where 0.25 was allowed and predicting no change gives 0.44. That supports a large change's direction, and not its size. The other quantities are unchecked. No measured shift was compared for Ga. No measured shift was compared for Sn.", "limits": "There is no silicon channel, gate metal or fixed charge, and the layer was put at the interface by hand. The potentials have no explicit long-range electrostatics. PET-MAD's energies favour large dipoles more than r²SCAN's do, so it probably exaggerates differences between layers. The slab's free faces can set its gap. The melt's height is fixed by an assumed volume for each oxide, which the added thickness mostly repeats.", "note": "This is one small glass. Its step scatters from glass to glass by 0.6 to 1.2 V, depending on the layer, so only the mean of many is a prediction. A state's shares are as the DFT code divides it among the atoms, and another division would give other shares.", "zero_of_the_shifts": "The blank only adds HfO₂ to HfO₂, which should shift nothing, yet its vacuum step lies 0.26 ± 0.05 V from that of the stack with no layer, for an unknown cause. So the zero of these shifts is unsure by about that much, and those from the blank were mostly more negative than the measured ones.", "threshold_shift_of_all_cells_V": {"mean": 0.078, "standard_error": 0.067, "cells": 119, "mean_from_the_stack_with_no_layer": 0.344}, "r2SCAN": {"vacuum_step_hafnia_less_silica_eV": -0.311, "slab_gap_eV": 3.456, "highest_filled_state_shares": {"O": 0.95, "Si": 0.0, "Hf": 0.05, "Ga": 0.0, "Sn": 0.0}, "lowest_empty_state_shares": {"O": 0.82, "Si": 0.01, "Hf": 0.12, "Ga": 0.03, "Sn": 0.02}, "threshold_shift_V": -0.716, "largest_force_left_eV_per_angstrom": 0.115, "dopants": {"Ga": {"effective_coordination_number": 3.88, "oxygen_bond_angstrom": 1.847, "share_of_its_oxygens_on_Si": 0.65, "share_of_its_oxygens_on_Hf": 0.35}, "Sn": {"effective_coordination_number": 4.93, "oxygen_bond_angstrom": 2.212, "share_of_its_oxygens_on_Si": 0.5, "share_of_its_oxygens_on_Hf": 0.4}}, "Si_O_Si_bridges": 40, "oxygens_on_one_Si": 16, "O_O_bonds": 1}, "structure_from_the_learned_potentials": {"cell_angstrom": [10.5, 10.5, 29.0], "elements": "O Si O Si O O O O O O Si O Si O O O O Si O Si O O O Si O O Si O O O O Si Si Si O O Si O Si O O O O O O O Si Si Si O Si O Si Si O Si O O O O Si O Si Si O O O O O O Si O O Hf O O O O O O O Hf O O Hf O O Hf Hf Hf Hf O O O O O Hf O O O O O Hf O Hf Hf Hf O Hf O Hf Hf O O O Hf O Hf Hf O O O O Hf O O O O O O Hf O O Hf O O Hf O O Hf Hf O O O Ga O O O O Sn Ga O O O O O Sn Ga O Ga O Ga Ga O O", "tags": "100011000101101101011011100110011111000111001110001001111000010000000100112112122211122211122211212112212121122112112112212212222112221121122211111111111111111111111", "positions_angstrom": [[1.119, 3.407, 10.382], [8.499, 0.38, 6.715], [6.005, 5.307, 8.307], [9.253, 5.872, 7.25], [8.47, 2.735, 11.545], [6.965, 4.104, 10.204], [2.183, 1.842, 8.496], [8.112, 10.235, 8.158], [0.698, 2.908, 6.576], [6.343, 7.435, 17.78], [9.8, 2.844, 7.423], [9.24, 5.134, 10.645], [1.024, 1.989, 9.628], [5.594, 0.103, 7.689], [0.92, 8.127, 15.963], [0.271, 2.895, 13.366], [1.512, 9.627, 8.164], [6.412, 8.131, 11.044], [10.091, 1.973, 8.759], [9.124, 6.672, 10.131], [4.527, 3.744, 10.271], [7.318, 10.379, 5.703], [6.889, 1.014, 10.071], [4.5, 3.204, 11.847], [2.443, 7.179, 12.033], [7.854, 5.862, 6.418], [1.434, 7.113, 6.401], [9.53, 1.072, 14.712], [2.849, 8.606, 10.057], [1.994, 0.681, 6.135], [9.397, 4.352, 7.789], [8.217, 0.352, 14.191], [0.519, 1.668, 14.364], [7.851, 5.493, 14.385], [6.682, 8.832, 12.446], [6.264, 9.074, 9.729], [5.011, 2.874, 6.5], [5.503, 6.865, 6.2], [4.252, 7.87, 6.208], [4.934, 7.449, 11.217], [0.632, 5.535, 12.627], [1.212, 0.755, 10.706], [9.069, 6.907, 8.514], [4.816, 9.271, 5.492], [7.709, 7.195, 10.722], [3.228, 2.232, 12.042], [8.051, 4.298, 11.379], [2.5, 8.381, 8.556], [2.096, 2.129, 6.891], [8.59, 2.023, 6.693], [3.526, 8.226, 11.474], [5.71, 4.23, 5.919], [5.738, 3.947, 9.184], [0.844, 7.025, 12.141], [7.678, 4.974, 12.793], [7.241, 1.641, 11.544], [0.272, 8.219, 13.1], [1.685, 7.072, 8.02], [0.053, 6.23, 6.282], [9.991, 10.393, 6.409], [1.025, 9.971, 6.634], [4.272, 4.406, 12.888], [6.66, 10.376, 8.871], [6.28, 5.552, 6.706], [3.852, 8.416, 7.675], [5.303, 1.534, 5.618], [3.381, 3.003, 6.466], [5.571, 2.79, 8.045], [1.128, 8.597, 5.806], [6.83, 0.794, 14.793], [5.718, 0.02, 6.066], [2.946, 6.941, 5.715], [6.38, 10.203, 17.835], [4.998, 6.985, 16.261], [6.333, 9.09, 21.688], [5.467, 8.929, 15.434], [9.638, 7.971, 17.87], [6.331, 3.844, 21.69], [9.894, 2.932, 17.516], [8.084, 3.517, 23.5], [8.083, 8.769, 23.501], [4.581, 4.958, 21.983], [6.615, 6.607, 14.657], [1.039, 10.403, 19.832], [0.912, 9.148, 18.055], [9.832, 9.092, 21.685], [1.09, 1.075, 23.448], [8.082, 10.206, 21.975], [9.966, 1.47, 19.149], [2.939, 0.864, 19.295], [8.043, 3.733, 17.347], [9.835, 1.117, 21.494], [4.584, 1.075, 23.447], [2.829, 3.845, 21.69], [4.158, 1.883, 16.076], [8.088, 2.329, 19.175], [4.583, 10.205, 21.976], [4.653, 10.393, 19.938], [1.08, 3.515, 23.508], [8.046, 7.541, 19.768], [4.871, 4.927, 15.866], [6.332, 6.368, 21.498], [2.832, 7.621, 23.08], [8.177, 5.041, 19.976], [2.832, 2.368, 23.075], [2.614, 5.947, 19.171], [9.832, 2.371, 23.076], [0.951, 5.056, 19.924], [7.973, 8.934, 18.415], [1.078, 8.768, 23.502], [1.082, 4.956, 21.983], [9.842, 6.298, 19.154], [9.736, 10.444, 17.903], [2.835, 1.122, 21.488], [7.974, 10.325, 19.879], [5.52, 0.497, 16.2], [4.578, 3.515, 23.504], [6.548, 6.088, 19.359], [4.748, 3.4, 17.29], [9.835, 3.84, 21.689], [8.075, 1.078, 23.445], [8.745, 5.512, 17.685], [1.088, 6.328, 23.452], [1.081, 10.208, 21.975], [1.291, 7.591, 19.236], [2.837, 6.371, 21.496], [2.831, 9.096, 21.693], [9.832, 6.367, 21.498], [8.084, 6.327, 23.453], [6.264, 4.518, 18.093], [6.364, 1.184, 19.294], [6.33, 1.118, 21.489], [4.583, 8.765, 23.501], [6.333, 7.619, 23.08], [6.469, 2.118, 17.187], [3.605, 9.633, 12.256], [9.832, 7.624, 23.077], [3.367, 6.965, 17.458], [1.132, 0.437, 13.372], [6.33, 2.37, 23.073], [8.084, 4.957, 21.98], [4.582, 6.325, 23.458], [3.433, 6.848, 14.836], [3.016, 4.193, 17.98], [1.951, 6.523, 16.139], [8.453, 9.219, 14.538], [10.483, 7.368, 10.738], [5.884, 2.324, 12.119], [9.167, 6.413, 14.518], [1.279, 3.562, 17.071], [0.848, 3.882, 12.059], [7.992, 0.574, 12.562], [1.401, 2.197, 18.739], [4.543, 2.192, 18.986], [7.816, 4.234, 15.371], [0.94, 5.615, 17.528], [10.196, 10.008, 11.763], [6.704, 8.391, 14.183], [4.565, 5.572, 19.846], [2.556, 0.599, 12.161], [1.989, 4.734, 15.358], [10.006, 7.966, 14.823], [3.614, 5.011, 14.47], [1.307, 2.023, 15.689], [2.666, 10.125, 17.778]]}, "structure_after_r2SCAN": {"cell_angstrom": [10.5, 10.5, 29.0], "elements": "O Si O Si O O O O O O Si O Si O O O O Si O Si O O O Si O O Si O O O O Si Si Si O O Si O Si O O O O O O O Si Si Si O Si O Si Si O Si O O O O Si O Si Si O O O O O O Si O O Hf O O O O O O O Hf O O Hf O O Hf Hf Hf Hf O O O O O Hf O O O O O Hf O Hf Hf Hf O Hf O Hf Hf O O O Hf O Hf Hf O O O O Hf O O O O O O Hf O O Hf O O Hf O O Hf Hf O O O Ga O O O O Sn Ga O O O O O Sn Ga O Ga O Ga Ga O O", "tags": "100011000101101101011011100110011111000111001110001001111000010000000100112112122211122211122211212112212121122112112112212212222112221121122211111111111111111111111", "positions_angstrom": [[1.14, 3.377, 10.396], [8.499, 0.38, 6.715], [6.005, 5.307, 8.307], [9.253, 5.872, 7.25], [8.469, 2.665, 11.459], [6.953, 4.106, 10.196], [2.183, 1.842, 8.496], [8.112, 10.235, 8.158], [0.698, 2.908, 6.576], [6.185, 7.142, 17.544], [9.8, 2.844, 7.423], [9.251, 5.066, 10.633], [1.021, 1.976, 9.616], [5.594, 0.103, 7.689], [0.886, 7.941, 15.752], [0.077, 2.812, 13.291], [1.512, 9.627, 8.164], [6.398, 8.069, 10.975], [10.091, 1.973, 8.759], [9.116, 6.607, 10.113], [4.517, 3.666, 10.229], [7.318, 10.379, 5.703], [6.849, 1.012, 10.032], [4.482, 3.086, 11.779], [2.418, 7.107, 11.953], [7.854, 5.862, 6.418], [1.434, 7.113, 6.401], [9.339, 0.981, 14.664], [2.849, 8.634, 10.053], [1.994, 0.681, 6.135], [9.397, 4.352, 7.789], [8.104, 0.179, 14.067], [0.331, 1.544, 14.235], [7.796, 5.362, 14.342], [6.668, 8.782, 12.373], [6.293, 9.037, 9.687], [5.011, 2.874, 6.5], [5.503, 6.865, 6.2], [4.252, 7.87, 6.208], [4.911, 7.411, 11.164], [0.62, 5.493, 12.651], [1.175, 0.709, 10.655], [9.069, 6.907, 8.514], [4.816, 9.271, 5.492], [7.693, 7.109, 10.707], [3.238, 2.095, 12.012], [8.051, 4.227, 11.344], [2.5, 8.381, 8.556], [2.096, 2.129, 6.891], [8.59, 2.023, 6.693], [3.504, 8.181, 11.457], [5.71, 4.23, 5.919], [5.738, 3.947, 9.184], [0.828, 6.959, 12.087], [7.674, 4.85, 12.771], [7.238, 1.587, 11.498], [0.178, 8.151, 12.992], [1.685, 7.072, 8.02], [0.053, 6.23, 6.282], [9.991, 10.393, 6.409], [1.025, 9.971, 6.634], [4.262, 4.325, 12.768], [6.66, 10.376, 8.871], [6.28, 5.552, 6.706], [3.852, 8.416, 7.675], [5.303, 1.534, 5.618], [3.381, 3.003, 6.466], [5.571, 2.79, 8.045], [1.128, 8.597, 5.806], [6.629, 0.498, 14.527], [5.718, 0.02, 6.066], [2.946, 6.941, 5.715], [6.306, 9.895, 17.482], [4.796, 6.791, 15.998], [6.253, 8.721, 21.36], [5.262, 8.697, 15.197], [9.512, 7.652, 17.523], [6.25, 3.474, 21.362], [9.75, 2.717, 17.369], [8.003, 3.148, 23.173], [8.003, 8.399, 23.174], [4.501, 4.588, 21.655], [6.527, 6.445, 14.549], [0.947, 10.092, 19.51], [0.828, 8.906, 17.71], [9.752, 8.722, 21.357], [1.009, 0.706, 23.12], [8.001, 9.837, 21.647], [9.894, 1.132, 18.901], [2.834, 0.557, 19.003], [7.811, 3.174, 17.166], [9.755, 0.748, 21.166], [4.503, 0.706, 23.12], [2.749, 3.475, 21.362], [4.008, 1.677, 15.792], [7.947, 1.902, 18.903], [4.503, 9.836, 21.648], [4.552, 10.028, 19.591], [1.0, 3.146, 23.18], [7.973, 7.164, 19.481], [4.755, 4.729, 15.706], [6.252, 5.998, 21.171], [2.751, 7.252, 22.752], [8.235, 4.586, 19.389], [2.751, 1.999, 22.747], [2.569, 5.704, 18.932], [9.752, 2.002, 22.748], [0.89, 4.784, 19.608], [7.837, 8.574, 18.114], [0.997, 8.399, 23.174], [1.002, 4.586, 21.655], [9.942, 6.188, 18.978], [9.684, 10.175, 17.579], [2.754, 0.752, 21.16], [7.867, 9.931, 19.559], [5.303, 0.215, 15.926], [4.498, 3.146, 23.176], [6.401, 5.8, 19.031], [4.569, 3.142, 17.039], [9.755, 3.471, 21.361], [7.995, 0.709, 23.118], [8.398, 5.108, 18.005], [1.008, 5.958, 23.124], [1.001, 9.838, 21.647], [1.161, 7.356, 18.992], [2.756, 6.002, 21.168], [2.75, 8.726, 21.365], [9.751, 5.998, 21.17], [8.004, 5.958, 23.126], [6.154, 4.118, 17.925], [6.213, 0.774, 19.022], [6.25, 0.748, 21.162], [4.503, 8.396, 23.174], [6.253, 7.25, 22.752], [6.335, 1.815, 16.848], [3.534, 9.558, 12.295], [9.752, 7.254, 22.75], [3.184, 6.727, 17.235], [0.94, 0.343, 13.232], [6.25, 2.001, 22.745], [8.004, 4.588, 21.653], [4.502, 5.955, 23.13], [3.269, 6.626, 14.624], [2.87, 3.967, 17.755], [1.77, 6.257, 15.902], [8.366, 9.064, 14.468], [10.505, 7.264, 10.669], [5.894, 2.262, 12.09], [9.097, 6.279, 14.536], [1.121, 3.341, 16.897], [0.706, 3.846, 12.035], [8.026, 0.474, 12.44], [1.299, 1.913, 18.488], [4.435, 1.859, 18.675], [7.767, 4.13, 15.367], [0.661, 5.38, 17.234], [10.115, 9.916, 11.538], [6.632, 8.226, 14.063], [4.484, 5.306, 19.513], [2.463, 0.51, 12.122], [1.88, 4.475, 15.172], [9.909, 7.86, 14.686], [3.486, 4.783, 14.304], [1.171, 1.827, 15.543], [2.578, 9.854, 17.442]]}, "run_times": ["melt and quench of 2 cells with the learned potential PET-MAD, 64 runs (165 atoms): 4,170 to 7,216 s each on 4 vCPUs (AMD EPYC).", "r²SCAN relaxation, 128 runs (165 atoms): 129 to 1,462 s each on 16 vCPUs (AMD EPYC, Intel Xeon).", "HSE06 single point, 4 runs (165 atoms): 573 to 1,313 s each on 16 vCPUs (AMD EPYC, Intel Xeon)."]}